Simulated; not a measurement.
{"formula": "Hf2TiN2", "space_group": "C2/m", "property": "dilute substitutional solute", "of": {"solute": "Si"}, "method": {"name": "r²SCAN supercell, relaxed in a fixed cell and corrected for its strain", "program": "dft", "known_error": "In pure non-magnetic metals, plain r²SCAN missed 22 measured heats of solution by 0.13 eV on average and up to 0.5, 32 changes of volume by 0.6 Å³ and up to 3.8, with transition metals' the worst, and 18 bindings with a vacancy by 0.07 eV and up to 0.2, and all three heats at saturation were 0.3 to 0.7 eV too high; no compound was checked."}, "notes": ["One atom of Si took the place of one of N or Ti or Hf in a supercell of 60 atoms that repeats every 9.3 Å, and the atoms were relaxed in the fixed cell. Each of five unlike sites was calculated.", "An element's sites are numbered in the order in which the structure lists them.", "The values leave out spin–orbit coupling."], "values": {"replaces": "N", "site": ["N", "4i", 0.1696, 0, 0.0856], "heat_of_solution_from_its_element_eV": 1.83, "chemical_potential_of_the_replaced_atom_for_that_heat_from_its_element_eV": -3.84, "heat_of_solution_at_saturation_eV": 3.86, "change_of_volume_Å3_per_solute_atom": 15.6}, "structure": {"cell": {"a": 10.046, "b": 4.618, "c": 6.15, "beta": 114.09}, "sites": [["Hf", "4i", 0.0182, 0, 0.2659], ["Hf", "4i", 0.3258, 0, 0.8957], ["Ti", "4i", 0.3525, 0, 0.3972], ["N", "4i", 0.1696, 0, 0.0856], ["N", "4i", 0.4943, 0, 0.7496]], "relaxed_in": "r²SCAN", "starting_structure": "a calculated one from the Alexandria database"}, "ground_state": {"method": "r²SCAN", "program": "dft", "energy_above_hull_meV_per_atom": 28, "magnetic_order": "none"}, "notes_on_the_results": {"notes": ["Its heat of solution on N1 is 1.83 eV, counted from Si (space group Fd-3m). By these energies the host lies above a mixture of other phases, and so can't grow in equilibrium. The conditions that those would set stand in for its growth, and of them the one that favours the solute most is taken, with a chemical potential, counted from the element at 0 K, of −3.84 eV for N, in equilibrium with solid Hf₃N₂ from the Materials Project and solid Hf₃N from Alexandria. The heat would be 2.02 eV on N2, 2.51 eV on Ti, 3.55 eV on Hf1 and 4.52 eV on Hf2, in the growth that favours each. So those differences needn't be site preferences. The Si prefers the site of N1 to that of Ti by 0.92 eV where the host is grown poorest in N, and the site of N1 to that of Ti by 0.30 eV where it is poorest in Ti or Hf. At saturation the heat on N1 is 3.86 eV, with chemical potentials, counted from the elements at 0 K, of −1.65 eV for Si and −3.46 eV for N, in equilibrium with solid Hf₃N₂ from the Materials Project and solid Hf₃SiN from Alexandria. That heat depends on how stable solid Hf₃SiN really is, for which only a predicted structure was used. The higher the heat at saturation, the less dissolves. The host lies 28 meV per atom above its competing phases of other formulas, and is taken as level with them for the chemical potentials, which is a convention: setting them by the host and some of those phases could move a heat by many times that much.", "With the Si on N1, relaxing moves the nearest atoms: 1 Ti by 0.16 Å outwards; 5 Hf by 0.14 to 0.26 Å outwards. The Si ends 0.07 Å off the site, and as nearest neighbours has 1 Ti at 2.27 Å and 5 Hf at 2.39 to 2.45 Å. By the cell's stress and the host's bulk modulus, each atom of Si would swell the crystal by 15.6 Å³, or 120% of a mean atom's volume. For the fixed cell's strain, 0.15 eV has been taken off its energy there. For a large misfit, larger cells changed the heats by up to 0.2 eV in our three tests, and may change them by more. This state has no moments, and no run started with one on the solute.", "On N2 the Si would change the volume by +14.6 Å³, and has 2 Ti at 2.24 to 2.28 Å and 4 Hf at 2.41 to 2.46 Å. On Ti it would change the volume by −1.0 Å³, and has 3 N at 1.94 to 2.77 Å. On Hf1 it would change the volume by −2.7 Å³, ends 0.68 Å off the site, and has 2 N at 1.88 to 2.01 Å. On Hf2 it would change the volume by −3.3 Å³, and has 5 N at 1.84 to 2.69 Å.", "No site between the atoms was calculated. Each cell was relaxed again after the Si had been pushed 0.3 Å off its place, so that no symmetry could hold it. That lowered the cell's energy by 0.03 eV for the lone Si on Hf1 and 0.07 eV for the lone Si on Hf2, and the results above are for those forms. A lower form may still have been missed. Zero-point motion and the entropy of vibrations are left out."]}, "run_times": {"this_property": ["Choice of a supercell: 3 s on 16 vCPUs (AMD EPYC).", "r²SCAN single point (10 atoms, 1,134 k-points): 52 s on 16 vCPUs (AMD EPYC).", "r²SCAN single point, 16 runs: from 39 s (10 atoms, 1,134 k-points) to 12 min (60 atoms, 189 k-points) on 16 vCPUs, summing to 50 min.", "r²SCAN relaxation in a fixed cell, 17 runs (60 atoms, 3×3×3 k-mesh): from 43 s (5 steps) to 3.9 min (7 steps) on 16 vCPUs, summing to 29 min.", "Together these used 21 vCPU-hours.", "Its runs, timed or not, include those on the perfect crystal, but not any shared ones behind its elements' energies and its competing phases."]}}